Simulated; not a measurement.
{"formula": "C28H26CuN4O6", "space_group": "P-1", "property": "effective masses", "method": {"name": "r²SCAN+rVV10 without spin–orbit coupling or phonons, as the bare bands' conductivity masses, averaged over each edge's carriers at 300 K", "program": "The DFT code and BoltzTraP2 26.3.1"}, "notes": ["A carrier's mass is the harmonic mean over directions.", "The distance to the next band is the least at one k-point, among the states within 0.1 eV of the edge.", "A density-of-states mass is that of one band with both spins which would hold as many carriers.", "The moments are held in their order, which a real crystal may have lost at 300 K. Another order, even of nearly the same energy, can halve or double a heavy mass.", "Values are capped at 50 mₑ. A heavier mass is only rough, and the interpolation's noise can make it far too light.", "Coordinates of k are in the reciprocal axes of the conventional cell.", "The remaining notes are on the crystal's structure and ground state.", "r²SCAN binds monovalent Cu in oxides too weakly against divalent Cu and the metal, by about 0.1 eV for each Cu atom in our test against measurement. So it makes Cu₂O unstable against CuO and Cu, though the real one is stable.", "Without a U, the gap in r²SCAN+rVV10 of a compound with moments on an open d shell can be several times too narrow.", "r²SCAN+rVV10 can choose the wrong magnetic order, or give one to a crystal that really has none."], "caution": "Some of these results are doubtful; see the notes after them.", "values": {"electron_mass_mₑ": "over 50", "electron_masses_by_direction_mₑ": {"at 18° from [1−1−1]": "over 50", "at 10° from [110]": "over 50", "at 16° from [01−1]": "over 50"}, "electron_density_of_states_mass_mₑ": 14, "effective_density_of_conduction_states_at_300_K_per_cm3": 1.4e+21, "conduction_bottom_at": "zone-boundary point k = (0, 0, 0.5)", "distance_to_the_next_conduction_band_of_its_spin_eV": 0.8, "distance_to_the_conduction_bottom_of_the_other_spin_eV": 0.79, "hole_mass_mₑ": "over 50", "hole_masses_by_direction_mₑ": {"at 5° from [10−1]": "over 50", "at 13° from [111]": "over 50", "at 19° from the normal to the ac plane": "over 50"}, "hole_density_of_states_mass_mₑ": 12, "effective_density_of_valence_states_at_300_K_per_cm3": 1e+21, "valence_top_at": "zone-boundary point k = (0.5, 0, 0.5)", "distance_to_the_next_valence_band_of_its_spin_eV": 0.86, "distance_to_the_valence_top_of_the_other_spin_eV": 0.79}, "structure": {"cell": {"a": 7.737, "b": 8.908, "c": 9.396, "alpha": 72.68, "beta": 77.29, "gamma": 81.19}, "sites": [["N", "2i", 0.2425, 0.0656, 0.8923], ["N", "2i", 0.2402, 0.8094, 0.3025], ["H", "2i", 0.0134, 0.3485, 0.7066], ["H", "2i", 0.092, 0.1799, 0.3114], ["H", "2i", 0.0515, 0.5522, 0.847], ["H", "2i", 0.1933, 0.758, 0.2365], ["H", "2i", 0.2348, 0.6565, 0.745], ["H", "2i", 0.2596, 0.4943, 0.9098], ["H", "2i", 0.2596, 0.9556, 0.7236], ["H", "2i", 0.2521, 0.1872, 0.0453], ["H", "2i", 0.2897, 0.4729, 0.609], ["H", "2i", 0.3747, 0.3095, 0.2114], ["H", "2i", 0.471, 0.4585, 0.3594], ["H", "2i", 0.4436, 0.7335, 0.0702], ["H", "2i", 0.4359, 0.9802, 0.4014], ["Cu", "1a", 0, 0, 0], ["C", "2i", 0.0344, 0.2538, 0.5148], ["C", "2i", 0.0912, 0.3358, 0.5992], ["C", "2i", 0.1387, 0.2433, 0.3756], ["C", "2i", 0.1232, 0.7093, 0.9539], ["C", "2i", 0.1391, 0.8162, 0.4416], ["C", "2i", 0.1718, 0.5941, 0.859], ["C", "2i", 0.2487, 0.4076, 0.5435], ["C", "2i", 0.2953, 0.3161, 0.3204], ["C", "2i", 0.3302, 0.0221, 0.7682], ["C", "2i", 0.326, 0.153, 0.9461], ["C", "2i", 0.3503, 0.3991, 0.404], ["C", "2i", 0.4118, 0.8516, 0.2455], ["C", "2i", 0.5006, 0.0593, 0.6969], ["C", "2i", 0.4945, 0.197, 0.8815], ["O", "2i", 0.0316, 0.8373, 0.8966], ["O", "2i", 0.1729, 0.6795, 0.0774], ["O", "2i", 0.1914, 0.8718, 0.5272]], "relaxed_in": "r²SCAN+rVV10", "starting_structure": "a measured one from the Crystallography Open Database"}, "ground_state": {"method": "r²SCAN+rVV10", "program": "dft", "energy_above_hull_meV_per_atom": 180, "magnetic_order": "ferromagnetic", "kind_of_order_is_decided_in_this_method": false}, "notes_on_the_results": {"notes": ["Electrons, whose edge lies at the zone-boundary point k = (0, 0, 0.5): 680 mₑ at 18° from [1−1−1], 1600 at 10° from [110] and 2700 at 16° from [01−1], with a harmonic mean of 1200. Their density-of-states mass, that of one band with both spins which would hold as many carriers as all their valleys do, is 14.4 mₑ. At the edge's own wavevector, the next band of its spin lies 0.87 eV higher. Among the states within 0.1 eV of the edge, that vertical distance falls to about 0.80 eV. The other spin's edge lies about 0.79 eV higher.", "Holes, whose edge lies at the zone-boundary point k = (0.5, 0, 0.5): 60 mₑ at 5° from [10−1], 260 at 13° from [111] and 610 at 19° from the normal to the ac plane, with a harmonic mean of 140. Their density-of-states mass, that of one band with both spins which would hold as many carriers as all their valleys do, is 11.9 mₑ. At the edge's own wavevector, the next band of its spin lies 0.89 eV lower. Among the states within 0.1 eV of the edge, that vertical distance falls to about 0.86 eV. The other spin's edge lies about 0.79 eV lower.", "HSE06 puts the conduction bottom at zone-boundary point k = (0.5, 0.5, 0.5), so the electrons' masses may differ from these.", "The gap of these bands, 1.81 eV, is well under HSE06's, 4.06, but HSE06 can overstate the gaps of such compounds, so either may be the nearer.", "The remaining notes are on the crystal's structure and ground state.", "Its volume ends 7% smaller than in the measured structure from which it began. The calculation leaves out thermal and zero-point expansion.", "The magnetic order is undecided, since the lowest states are too close to rank with confidence. The spins lie 7.7 Å or more apart and hardly couple, so they would be paramagnetic at all but the lowest temperatures."], "on_the_method": {"known_error": "We have no test on magnets or on crystals of molecules or on bands as narrow as its electrons' and holes', whose masses depend strongly on the functional, and whose real carriers often hop as small polarons."}}, "run_times": {"this_property": ["r²SCAN+rVV10 single point with band energies, 5 runs (65 atoms, 72 k-points, spin-polarised): from 76 s (bands at 2 k-points) to 3.2 min (bands at 320 k-points) on 16 vCPUs, summing to 11 min.", "BoltzTraP2, band interpolation and Boltzmann transport (65 atoms, 2 bands, 51 irreducible k-points): 2 s on 4 vCPUs (AMD EPYC).", "Together these used 2.9 vCPU-hours."]}}